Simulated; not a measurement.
{"formula": "Ge(SeO3)2", "space_group": "P2_1/c", "property": "point defect", "of": {"defect": "F on O's site", "site": ["O", "4e", 0.2882, 0.7128, 0.5872]}, "method": {"name": "HSE06 supercell at one k-point, with the atoms held where r²SCAN left them after a search in PBEsol, and corrected for its size", "program": "VASP 6.6.1, with our DFT code for the band gap and the permittivities, and pydefect 0.10.1 for the correction", "known_error": "Twenty donors' levels were 0.13 eV from measured ones on average, but the eight deeper than 0.1 eV were 0.3 off and the worst 1.2."}, "notes": ["Only the nearest neighbours are listed, so longer bonds may be left out.", "The remaining notes are on the crystal's structure and ground state.", "The gap in r²SCAN is typically 20 to 30% too narrow, by our tests."], "caution": "Some of these results are doubtful; see the notes after them.", "structure": {"cell": {"a": 5.067, "b": 6.879, "c": 8.83, "beta": 124.1}, "sites": [["Ge", "2a", 0, 0, 0], ["Se", "4e", 0.3106, 0.1727, 0.7964], ["O", "4e", 0.1951, 0.0891, 0.242], ["O", "4e", 0.2882, 0.7128, 0.5872], ["O", "4e", 0.2839, 0.1604, 0.9828]], "relaxed_in": "r²SCAN", "starting_structure": "a calculated one from the Materials Project"}, "values": {"host_band_gap_eV": 5.83, "stable_charges": [1, 0, -1], "transition_levels": [{"charges": "+1/0", "above_valence_band_eV": 2.75, "below_conduction_band_eV": 3.08}, {"charges": "0/-1", "above_valence_band_eV": 4.21, "below_conduction_band_eV": 1.62}]}, "ground_state": {"method": "r²SCAN", "program": "our DFT code", "energy_above_hull_meV_per_atom": 0, "magnetic_order": "none"}, "notes_on_the_results": {"notes": ["Charges from +1 to −1 were calculated, in a supercell of 72 atoms whose images lie 10.1 Å apart. There, at one mean-value k-point, away from Γ, VASP relaxed 14 defect structures with PBEsol, and then, with r²SCAN, the best at each charge that the defect held. A relaxation stops, often at its first step in the second functional, once it is predicted to gain under 4 meV more in the first or 8 meV in the second, and that gain is counted. One that runs out of steps may have up to 50 meV left. The size correction (after Kumagai and Oba) uses a static permittivity of 6.4 to 8.9 by axis. Of three sites it is on the one that is lowest at a charge of +1, by 0.03 and 0.09 eV in PBEsol. Its other charges were started only there, and on another site its levels may differ.", "VASP then ran HSE06 on three of the defect's structures and on the perfect cell, with the atoms held. Those are the states that were stable in r²SCAN or might become so, and the hybrid hasn't tested any other charge. The valence-band top is the perfect cell's highest level, moved by r²SCAN's step from its k-point to the true top, and the gap of 5.8 eV is HSE06's by our DFT code.", "As the Fermi level rises through the gap, the defect's charge goes from +1 to 0, then −1. (+1/0) lies 2.75 eV above the valence-band top and 3.08 eV below the conduction-band bottom. (0/−1) lies 4.21 eV above the valence-band top and 1.62 eV below the conduction-band bottom.", "Counting from the valence-band top, the study from r²SCAN's energies, in the same gap, has (+1/0) at 2.69 eV; (0/−1) at 4.19 eV.", "At a charge of +1, it has 1 Se at 1.86 Å and 1 Ge at 2.14 Å, where O had 1 Se at 1.71 Å and 1 Ge at 1.90 Å. At a charge of 0, with one unpaired electron and 66% of the atoms' spin on one Se, it has 1 Ge at 1.80 Å, where O had 1 Se at 1.71 Å and 1 Ge at 1.90 Å (of which 1 Se is now 2.55 Å away). At a charge of −1, it has 1 Ge at 1.78 Å, where O had 1 Se at 1.71 Å and 1 Ge at 1.90 Å (of which 1 Se is now 2.88 Å away), and one Se atom has moved 1.0 Å away from the defect's site.", "HSE06 often makes so wide a gap too narrow, by a few tenths of an eV or, in the widest, by over 2 eV, so levels may lie further from one edge or both than is given, and one just inside the true gap may be missed."]}, "run_times": {"this_property": ["Our DFT code, r²SCAN single point (18 atoms, 40 k-points): 8 s on 4 vCPUs (AMD EPYC).", "Our DFT code, HSE06 single point with band energies (18 atoms, 24 k-points, bands at 5 k-points): 74 s on 16 vCPUs (AMD EPYC).", "Our DFT code, r²SCAN single point with band energies (18 atoms, 72 k-points, bands at 4 k-points): 12 s on 4 vCPUs (AMD EPYC).", "Our DFT code, r²SCAN DFPT Γ-point phonons, permittivity and Born charges with their ground state (18 atoms, 40 k-points, further k-points of its own for the field's response): 30 s on 16 vCPUs (AMD EPYC).", "pydefect, finite-size charge corrections, 15 runs: 2 to 3 s each on 4 vCPUs, summing to 39 s.", "Its runs, timed or not, include those on the perfect crystal, and the semilocal search for the defect's structures."]}}